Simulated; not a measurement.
{"formula": "Ta2Co2GaSb", "space_group": "I-42d", "property": "relaxed structure and formation energy", "method": {"name": "r²SCAN", "program": "dft", "known_error": "On alloys and other crystals with few anions or none in our tests, it missed measured formation enthalpies by 0.05 eV per atom and volumes by 1.5% on average. Its competing phases and elements may have used one too. Put on one zero, their energies agreed within 0.13 meV per atom in nine of ten, but about one magnetic run in fifty ended in another state."}, "notes": ["A learned potential took the relaxation's first steps, and DFT finished it. No distortion of lower symmetry was looked for, except any that an order of spins or orbitals brings, so the crystal may be unstable against one.", "The values with spin–orbit coupling rest on a further run, with no atom moved. All the others leave it out.", "The hull is built from a list of measured and predicted phases of these elements, in the same method. Most of those were relaxed by a learned potential and then loosely by DFT, which in a few left the potential's cell as it was.", "In our tests the cohesive energies of 22 transition metals missed by 0.4 eV per atom on average, and a compound carries its elements' errors in proportion.", "Our list of phases has no other structure of this formula, so none was compared.", "r²SCAN puts the magnetic metals Cr, Fe and Co too low in energy beside many of their compounds, so one that has been made can seem unstable, most of all where that element is among its competing phases. In our tests, the formation energies of CoSb, Co₂P, Zr₂Co, HfCo₂, FeGe, FeSi and Cr₃Si lay about 0.1 to 0.2 eV per atom above measured ones, but those of Pt's alloys with Cr or Fe (CrPt₃, FePt, FePt₃ and Fe₃Pt) lay about as far below.", "In an intermetallic compound, boride, carbide or silicide of a transition metal, the gap in r²SCAN can be too wide as well as too narrow."], "values": {"formation_energy_eV_per_atom": -0.342, "energy_above_hull_meV_per_atom": 0, "cohesive_energy_eV_per_atom": 5.47, "band_gap_eV": 1.19, "gap_is_direct": true, "least_direct_gap_eV": 1.19, "density_g_per_cm3": 11.41, "volume_Å3_per_atom": 16.28, "magnetic_order": "none", "formation_energy_with_spin_orbit_eV_per_atom": -0.338, "band_gap_with_spin_orbit_eV": 1.14, "least_direct_gap_with_spin_orbit_eV": 1.14, "dimensions_of_bonding": 3, "is_polar": false, "nearest_neighbours_Å": {"Ta–Co": 2.47, "Co–Ga": 2.51, "Co–Sb": 2.51}, "neighbours": {"Ta": "4 Co (2 at 2.47 and 2 at 2.56 Å), 3 Ga (1 at 2.81 and 2 at 2.91 Å) and 3 Sb (2 at 2.91 and 1 at 2.98 Å)", "Co": "4 Ta (2 at 2.47 and 2 at 2.56 Å), 2 Sb at 2.51 Å and 2 Ga at 2.51 Å", "Ga": "4 Co at 2.51 Å and 6 Ta (2 at 2.81 and 4 at 2.91 Å)", "Sb": "4 Co at 2.51 Å and 6 Ta (4 at 2.91 and 2 at 2.98 Å)"}, "shortest_distances_of_other_pairs_Å": {"Ta–Ta": 3.98}, "lowest_mixture_of_other_formulas": [{"formula": "Ta4Co5Sb5", "space_group": "I-4", "share_of_atoms": 0.458, "formation_energy_eV_per_atom": -0.311, "structure_is_from": "OQMD"}, {"formula": "Co2TaGa", "space_group": "Fm-3m", "share_of_atoms": 0.34, "formation_energy_eV_per_atom": -0.37, "structure_is_from": "the Materials Project"}, {"formula": "Ta3Ga2", "space_group": "P4/mbm", "share_of_atoms": 0.196, "formation_energy_eV_per_atom": -0.364, "structure_is_from": "the Materials Project"}, {"formula": "GaSb", "space_group": "F-43m", "share_of_atoms": 0.006, "formation_energy_eV_per_atom": -0.235, "structure_is_from": "the Materials Project"}], "energy_above_that_mixture_meV_per_atom": -1}, "structure": {"cell": {"a": 5.809, "c": 11.577}, "sites": [["Ta", "8c", 0, 0, 0.2428], ["Co", "8d", 0.2501, 0.25, 0.125], ["Ga", "4a", 0, 0, 0], ["Sb", "4b", 0, 0, 0.5]], "relaxed_in": "r²SCAN", "before_relaxation": {"source": "a calculated one from the Open Quantum Materials Database", "space_group": "I-42d", "cell": {"a": 5.854, "c": 11.667}, "sites": [["Ta", "8c", 0, 0, 0.2429], ["Co", "8d", 0.2502, 0.25, 0.125], ["Ga", "4a", 0, 0, 0], ["Sb", "4b", 0, 0, 0.5]]}}, "notes_on_the_results": {"notes": ["The formation energy is relative to bcc Ta, ferromagnetic fcc Co (lower in r²SCAN than its usual form), α-Ga and rhombohedral Sb.", "No moments survive from a start with parallel spins.", "The band gap is direct, at Γ."]}, "run_times": {"relaxation_and_ground_state": ["The learned potential PET-OMat, first guess at the structure, which DFT may not use (12 atoms): 9 s on 4 vCPUs (AMD EPYC).", "r²SCAN single point, 3 runs (12 atoms): from 9 s (32 k-points) to 20 s (75 k-points, spin-polarised) on 4 vCPUs (AMD EPYC), summing to 48 s.", "r²SCAN relaxation (12 atoms, 75 k-points, 5 steps): 17 s on 4 vCPUs (AMD EPYC).", "r²SCAN single point with band energies, 2 runs (12 atoms, 75 k-points): 15 s (bands at 13 k-points) and 29 s (bands at 49 k-points) on 4 vCPUs (AMD EPYC).", "r²SCAN+SOC single point with band energies (12 atoms, 32 k-points, bands at 7 k-points): 38 s on 4 vCPUs (AMD EPYC).", "Together these used 10 vCPU-minutes."]}}